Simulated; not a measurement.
{"formula": "KTl2TaSe4", "space_group": "I-42m", "property": "relaxed structure and formation energy", "method": {"name": "r²SCAN+rVV10", "program": "our DFT code"}, "notes": ["A learned potential took the relaxation's first steps, and DFT finished it. No distortion of lower symmetry was looked for, except any that an order of spins or orbitals brings, so the crystal may be unstable against one.", "The values with spin–orbit coupling rest on a further run, with no atom moved. All the others leave it out. In our tests on six compounds, our DFT code and VASP differed by 0.01 eV per atom on average in the coupling's effect on the formation energy.", "The hull is built from a list of measured and predicted phases of these elements, in the same method. Most of those were relaxed by a learned potential and then loosely by DFT, which in a few left the potential's cell as it was.", "In our tests the cohesive energies of 22 transition metals missed by 0.4 eV per atom on average, and a compound carries its elements' errors in proportion.", "Without spin–orbit coupling, which lowers free atoms of Tl, Pb, Bi and Po, the cohesive energy is too high.", "The formation energy is relative to bcc K, hcp Tl, bcc Ta and trigonal Se.", "Our list of phases has no other structure of this formula, so none was compared.", "The gap in r²SCAN+rVV10 is typically 20 to 30% too narrow, by our tests.", "With spin–orbit coupling a gap in r²SCAN+rVV10 is usually too narrow, so it needn't be nearer the real one than the gap without."], "structure": {"cell": {"a": 7.874, "c": 7.923}, "sites": [["K", "2a", 0, 0, 0], ["Tl", "4c", 0, 0.5, 0], ["Ta", "2b", 0, 0, 0.5], ["Se", "8i", 0.1792, 0.1792, 0.331]], "relaxed_in": "r²SCAN+rVV10", "before_relaxation": {"source": "a calculated one from the Open Quantum Materials Database", "space_group": "I-42m", "cell": {"a": 8.027, "c": 8.191}, "sites": [["K", "2a", 0, 0, 0], ["Tl", "4c", 0, 0.5, 0], ["Ta", "2b", 0, 0, 0.5], ["Se", "8i", 0.1771, 0.1771, 0.3352]]}}, "values": {"formation_energy_eV_per_atom": -0.889, "energy_above_hull_meV_per_atom": 0, "cohesive_energy_eV_per_atom": 3.99, "band_gap_eV": 2.39, "gap_is_direct": false, "least_direct_gap_eV": 2.44, "density_g_per_cm3": 6.39, "volume_Å3_per_atom": 30.71, "magnetic_order": "none", "formation_energy_with_spin_orbit_eV_per_atom": -0.855, "band_gap_with_spin_orbit_eV": 2.14, "least_direct_gap_with_spin_orbit_eV": 2.26, "dimensions_of_bonding": 3, "is_polar": false, "nearest_neighbours_Å": {"Ta–Se": 2.4, "Tl–Se": 3.19, "K–Se": 3.3}, "neighbours": {"K": "8 Se (4 at 3.30 and 4 at 3.82 Å) and 4 Tl at 3.94 Å [KSe₈ triangular dodecahedron]", "Tl": "4 Se at 3.19 Å, 2 K at 3.94 Å and 2 Ta at 3.94 Å", "Ta": "4 Se at 2.40 Å [TaSe₄ tetrahedron]", "Se": "1 Ta at 2.40 Å, 2 Tl at 3.19 Å and 2 K at 3.30 and 3.82 Å"}, "shortest_distances_of_other_pairs_Å": {"K–Ta": 3.96, "Tl–Tl": 3.96}, "lowest_mixture_of_other_formulas": [{"formula": "Tl3TaSe4", "space_group": "I-43m", "share_of_atoms": 0.5, "formation_energy_eV_per_atom": -0.677, "structure_is_from": "the Materials Project"}, {"formula": "K2TlTaSe4", "space_group": "I-42m", "share_of_atoms": 0.5, "formation_energy_eV_per_atom": -1.097, "structure_is_from": "OQMD"}], "energy_above_that_mixture_meV_per_atom": -3}, "notes_on_the_results": {"notes": ["Through its 4 Se, Tl shares edges with 2 Ta, and corners with 4 Tl (Tl–Se–Tl 122°). Through its 4 Se, Ta shares edges with 4 Tl. That count leaves out K.", "The relaxed crystal is itself among the listed phases, one from OQMD.", "No moments survive from a start with parallel spins.", "The band gap is indirect, from the zone-boundary point k = (0.5, 0.5, 0) to a point near k = (0, 0, 0.79). The least direct gap lies at the zone-boundary point k = (0.5, 0.5, 0). Here k is in the reciprocal axes of the conventional cell."], "on_the_method": {"known_error": "On compounds with a large volume per atom in our tests, it missed measured formation enthalpies by 0.06 eV per atom and volumes by 1.7% on average. Its competing phases and elements may have used any of our builds. Put on one zero, their energies agreed within 0.13 meV per atom in nine of ten, but about one magnetic run in fifty ended in another state."}}, "run_times": {"relaxation_and_ground_state": ["The learned potential PET-MAD, first guess at the structure, which DFT may not use (8 atoms): 17 s on 4 vCPUs (AMD EPYC).", "Our DFT code, r²SCAN+rVV10 single point, 2 runs (8 atoms): 7 s (3×3×3 k-mesh) and 21 s (32 k-points, spin-polarised) on 4 vCPUs.", "Our DFT code, r²SCAN+rVV10 relaxation (8 atoms, 32 k-points, 6 steps): 34 s on 4 vCPUs (Intel Xeon).", "Our DFT code, r²SCAN+rVV10 relaxation (8 atoms, 192 k-points, 2 steps): 5 s on 16 vCPUs (AMD EPYC).", "Our DFT code, r²SCAN+rVV10 single point with band energies, 3 runs (8 atoms, 32 k-points): from 9 s (bands at 10 k-points) to 14 s (bands at 35 k-points) on 4 vCPUs, summing to 35 s.", "Our DFT code, r²SCAN+rVV10+SOC single point with band energies, 2 runs (8 atoms, 3×3×3 k-mesh): 6 s (bands at 9 k-points) and 8 s (with a search for the band edges over many further k-points) on 16 vCPUs (AMD EPYC).", "Together these used 13 vCPU-minutes."]}}